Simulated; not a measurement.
{"formula": "FeGa3", "space_group": "P4_2/mnm", "property": "Seebeck coefficient against doping and temperature", "of": {"carriers": "holes"}, "method": {"name": "Boltzmann equation at a constant relaxation time, on r²SCAN's bands with spin–orbit coupling", "program": "The DFT code and BoltzTraP2 26.3.1", "known_error": "In our tests on 18 doped crystals with gaps under 1 eV in r²SCAN, it missed 76 measured coefficients by 24 μV/K in the median, and nine in ten by under 100."}, "notes": ["BoltzTraP2 interpolated the bands from 144 k-points that symmetry leaves distinct, and misses further points near the edges by about 2 meV.", "In an intermetallic compound of a transition metal, HSE06 can make the gap far too wide.", "The undoped values hang on the gap, and the coefficient above all on the assumption that electrons and holes have the same relaxation time. At 300 K they hold only for a perfect crystal, since a real one's defects can outnumber so few carriers. At 300 K the coefficient can be tens of μV/K off, since the sums count no state over 18 kT from the Fermi level.", "Each mass is that of one parabolic band with as many holes and the same conductivity or Seebeck coefficient. Those are of the holes alone, and count the undoped crystal's own among them.", "The values without an axis are for grains of all orientations side by side.", "While one sign of carrier conducts, the coefficient depends on how the relaxation time changes with energy, and not on its length. The second set of values has scattering in proportion to the density of states, which in doped crystals missed measurements by more, nearly always falling short, and sometimes had the wrong sign.", "Doping only moves the Fermi level in the static crystal's bands, which is crude at 10²¹ per cm³. Phonon drag and polarons are left out, and whether the crystal can be so doped or so heated isn't calculated.", "The remaining notes are on the crystal's structure and ground state.", "In an intermetallic compound, boride, carbide or silicide of a transition metal, the gap in r²SCAN can be too wide as well as too narrow."], "caution": "Some of these results are doubtful; see the notes after them.", "values": {"net_doping_per_cm3": [1e+18, 1e+19, 1e+20, 1e+21], "seebeck_coefficient_microvolt_per_K": {"300 K": [650, 451, 256, 90], "600 K": [209, 511, 341, 155], "900 K": [-40, 42, 329, 198]}, "seebeck_coefficient_with_scattering_by_density_of_states_microvolt_per_K": {"300 K": [605, 407, 211, 29], "600 K": [10, 435, 282, 90], "900 K": [-109, -44, 255, 140]}, "seebeck_coefficient_by_axis_microvolt_per_K": {"a": {"300 K": [671, 473, 276, 106], "600 K": [181, 527, 361, 173], "900 K": [-37, 47, 343, 213]}, "c": {"300 K": [636, 437, 242, 75], "600 K": [237, 496, 323, 137], "900 K": [-43, 38, 313, 180]}}, "conductivity_over_relaxation_time_1e18_per_ohm_m_s": {"300 K": [0.016, 0.16, 1.6, 13], "600 K": [0.032, 0.11, 1.1, 8.9], "900 K": [0.36, 0.36, 0.78, 6.1]}, "conductivity_over_relaxation_time_by_axis_1e18_per_ohm_m_s": {"a": {"300 K": [0.0097, 0.097, 0.99, 9.3], "600 K": [0.024, 0.081, 0.77, 6.8], "900 K": [0.28, 0.28, 0.6, 4.9]}, "c": {"300 K": [0.03, 0.3, 2.9, 20], "600 K": [0.049, 0.18, 1.7, 13], "900 K": [0.52, 0.52, 1.1, 8.5]}}, "undoped_seebeck_coefficient_microvolt_per_K": {"300 K": -86, "600 K": 0, "900 K": -49}, "undoped_seebeck_coefficient_with_scattering_by_density_of_states_microvolt_per_K": {"300 K": -540, "600 K": -173, "900 K": -116}, "undoped_seebeck_coefficient_by_axis_microvolt_per_K": {"a": {"300 K": -265, "600 K": -35, "900 K": -46}, "c": {"300 K": 75, "600 K": 36, "900 K": -52}}, "undoped_conductivity_over_relaxation_time_1e18_per_ohm_m_s": {"300 K": 3.4e-05, "600 K": 0.031, "900 K": 0.36}, "undoped_conductivity_over_relaxation_time_by_axis_1e18_per_ohm_m_s": {"a": {"300 K": 2.4e-05, "600 K": 0.023, "900 K": 0.28}, "c": {"300 K": 5.4e-05, "600 K": 0.045, "900 K": 0.52}}, "undoped_carriers_of_each_sign_per_cm3": {"300 K": 930000000000000.0, "600 K": 1.4e+18, "900 K": 2.4e+19}, "fermi_level_below_the_valence_band_top_eV": {"300 K": [-0.14, -0.08, -0.01, 0.08], "600 K": [-0.3, -0.22, -0.1, 0.04], "900 K": [-0.32, -0.31, -0.21, -0.02]}, "conductivity_mass_in_electron_masses": {"300 K": [1.7, 1.7, 1.8, 2.2], "600 K": [2.6, 2.6, 2.6, 3.2], "900 K": [4.0, 4.0, 4.0, 4.6]}, "seebeck_mass_in_electron_masses": {"300 K": [3.4, 3.3, 3.3, 3.2], "600 K": [3.3, 3.3, 3.3, 3.2], "900 K": [3.3, 3.3, 3.3, 3.2]}, "highest_power_factor_over_relaxation_time_1e10_W_per_m_K2_s": {"300 K": 13, "600 K": 22, "900 K": 24}, "doping_at_that_power_factor_per_cm3": {"300 K": 3e+20, "600 K": 7e+20, "900 K": 1e+21}, "seebeck_coefficient_at_that_power_factor_microvolt_per_K": {"300 K": 161, "600 K": 178, "900 K": 198}, "gap_of_these_bands_eV": 0.61}, "structure": {"cell": {"a": 6.185, "c": 6.495}, "sites": [["Fe", "4f", 0.157, 0.157, 0], ["Ga", "4c", 0, 0.5, 0], ["Ga", "8j", 0.3447, 0.3447, 0.2637]], "relaxed_in": "r²SCAN", "starting_structure": "a measured one from the Crystallography Open Database"}, "ground_state": {"method": "r²SCAN", "program": "dft", "energy_above_hull_meV_per_atom": 0, "magnetic_order": "none"}, "notes_on_the_results": {"notes": ["The undoped crystal's own electrons and holes change the coefficient by 10 μV/K or more up to 10¹⁹ per cm³ at 600 K and up to 10²⁰ at 900 K, and the second set's often at heavier doping and lower temperature too. Those values, of which some even have their sign reversed, hang on the gap, and on giving electrons and holes the same relaxation time. HSE06 gives these bands a gap of 0.94 eV.", "The bands have a gap of 0.61 eV, against a gap of 0.61 eV without spin–orbit coupling.", "Within 0.3 eV of their top, the valence bands have maxima at A (one valley, shared by 2 bands), at M (one valley, 0.22 eV lower) and at a point near k = (0.27, 0, 0) (4 valleys, 0.30 eV lower). Here k is in the reciprocal axes of the conventional cell. Valleys with a barrier of under 15 meV between them count as one.", "The highest power factor is sought among the dopings of 10¹⁷ to 10²¹ per cm³ that give the coefficient the carriers' own sign, and leave the Fermi level within 0.5 eV of the gap. At 900 K it is still rising at one of those limits."]}, "run_times": {"this_property": ["r²SCAN+SOC single point with band energies, 4 runs (16 atoms, 5×5×5 k-mesh): from 20 s (bands at 8 k-points) to 76 s (bands at 110 k-points) on 16 vCPUs (AMD EPYC), summing to 2.6 min.", "BoltzTraP2, band interpolation and Boltzmann transport (16 atoms, 18 bands, 144 irreducible k-points): 13 s on 4 vCPUs (Intel Xeon).", "BoltzTraP2, band interpolation and search for valleys (16 atoms, 18 bands, 144 irreducible k-points): 9 s on 4 vCPUs (Intel Xeon).", "Together these used 44 vCPU-minutes."]}}